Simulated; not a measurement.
{"step": "AlClF2* → AlF2* + Cl*", "face": "Al₃Ti(110)", "about": "Part of a network of reactions for the thermal atomic layer deposition of Al3Ti on itself. The slab was cut from the crystal at rev-vdW-DF2's lattice (a = 3.833, c = 8.610 Å), and is 8.1 Å thick, with its lowest 57% of atoms held and Al outermost. In rev-vdW-DF2 it had the lowest surface energy of 23 endings of 9 low-index faces that aren't polar, each in its smallest cell, at chemical potentials midway between those of the film's equilibria with its two neighbouring solids. In rev-vdW-DF2's tests of this slab with Cl, CO and an adatom, a finer k-mesh than the energies' moved an energy of adsorption by up to 0.03 eV (1.9%), a wider cell (where the site was the same) by 0.007 eV (0.5%), and more held layers by 0.07 eV (4.5%), where the percentages are of those energies' mean size.", "method": "Plane-wave PAW DFT in our DFT code. rev-vdW-DF2 made the structures and vibrations, from starts that learned potentials proposed, and r²SCAN+rVV10, optB88-vdW and RPBE are single points on those structures. optB88-vdW is close kin to rev-vdW-DF2, so their agreement shows little, and RPBE has no dispersion, so it binds large fragments too weakly. A star marks what is adsorbed. Each fragment is alone in its cell on a clean face, where a film that grows is crowded and rough. Energies are electronic, with no zero-point energy unless they say so. The slab is Al66Ti18, with its lowest 48 atoms held, in a cell of 1.40 nm² by 25 Å, with a dipole correction. Its k-mesh is 2×2 shifted for structures and 3×3 shifted for energies, which are extrapolated from a Gaussian smearing of 0.2 eV. Each energy had a search for lower electronic states. rev-vdW-DF2's also tested for a magnet, and the other methods have spin only where it found one. Wavenumbers are with the slab held still, so by the reduced mass the stretch of a bond to one of its atoms is too low, by up to about half where that atom is much the lighter. Reactants and products are each at their lowest found, and apart, from runs that aren't among those timed here. Free molecules and solids were relaxed in rev-vdW-DF2 too, in cells and meshes of their own, and each method has one cutoff for them and the slab. Atoms count as bonded within 1.22 times the sum of their covalent radii plus 0.1 Å, and hollows of different stacking aren't told apart.", "search": "The learned potential PET-MAD began 18 scans and 40 guesses with the bonds half made, and refined the lowest, which it also tried at 24 other places. Another learned potential climbed from 32 copies of the lowest tops. DFT tried 3 of the lowest paths, and a lower one may exist. Moves between sites and conformers are taken to be faster than the step. One calculator jumped between all these structures, which is the likely cause of any warning on its trajectory's energy.", "known_errors": ["Against 15 barriers of small molecules on Ru, Rh, Ir and NiAl, derived from measurements (three are those of functionals that match molecular beams, one of them RPBE), the mean absolute error was 0.41 eV (46% of the mean size) in rev-vdW-DF2, 0.50 (55%) in r²SCAN+rVV10, 0.35 (39%) in optB88-vdW and 0.16 (18%) in RPBE. On average rev-vdW-DF2 put the 7 from the gas 0.56 eV (77%) too low, the 5 splittings on the surface 0.29 eV (31%) too low and the 3 recombinations 0.28 eV (22%) too high. In rev-vdW-DF2, 29 differences between them of over 0.2 eV (0.87 on average) were 58% off, and 86% had the right sign. So rev-vdW-DF2 missed our pass mark (0.2 eV and 25%, with differences under 50% off and 85% right in sign). RPBE met it. Trends between faces are barely tested. No measured case had a halogen, a precursor or a large ligand, or was on Mo or a silicide.", "In all 26 whole reactions that were checked against tabulated enthalpies (of metal halides, carbonyls and RuO₄), all four methods put the way from the gaseous precursor to the film too far uphill, by a mean 1.6 to 1.9 eV a molecule (47% to 57% of the mean size). Their spread doesn't show this error, and how it's shared among the steps is unknown.", "A random 162 steps were searched again on PET-MAD alone, about three times as hard and from another seed. In rev-vdW-DF2 its top was over 0.1 eV lower (about 14% of a typical barrier) in 24, and that much higher in 11. Only 10 of the lower ones were converged saddles that lead to the products, and those were at most 0.5 eV lower.", "As a test of the program alone, VASP made r²SCAN+rVV10 single points on the same structures for 1099 steps of smaller fragments without spin. Its barriers differed from our DFT code's by a mean 0.004 eV (0.6% of their mean size), and by at most 0.03."], "outcome": "The top is a saddle that was converged on DFT's forces, with a negative curvature along its mode. DFT relaxations from its two sides gave the structures before and after it. Those could stop at 0.05 eV/Å, so either may be a shelf and no true minimum.", "top_above_the_reactants_eV": {"rev-vdW-DF2": 0.43, "r²SCAN+rVV10": 0.51, "optB88-vdW": 0.45, "RPBE": 0.4, "range": "0.11 eV, 25% of their mean size (0.08 eV without RPBE)"}, "top_above_the_free_molecule_eV": {"rev-vdW-DF2": -1.76, "r²SCAN+rVV10": -1.9, "optB88-vdW": -1.75, "RPBE": -1.11, "range": "0.79 eV, 48% of their mean size (0.15 eV without RPBE)", "signs": "agree"}, "reaction_energy_eV": {"rev-vdW-DF2": 0.41, "r²SCAN+rVV10": 0.49, "optB88-vdW": 0.44, "RPBE": 0.35, "range": "0.14 eV, 33% of their mean size (0.08 eV without RPBE)", "signs": "agree"}, "rates": {"about": "By transition-state theory, at kT/h over the highest in free energy of the top and the two sides, with no tunnelling, diffusion or count of equivalent paths. Where two fragments meet, a constant is per site, and is to be multiplied by both coverages. The adsorbate's atoms vibrate harmonically on a rigid slab, with imaginary modes and those under 50 cm⁻¹ raised to that, which understates the entropy of what is loosely bound.", "°C": [200, 300, 400], "forward": {"rev-vdW-DF2_zero_point_change_to_the_top_eV": -0.01, "rev-vdW-DF2_prefactor_over_the_top_at_300_°C_per_s": "6.3e+12", "log10_rate_constant_per_s": {"rev-vdW-DF2": [8.4, 9.2, 9.7], "r²SCAN+rVV10": [7.4, 8.4, 9.1], "optB88-vdW": [8.1, 8.9, 9.5], "RPBE": [8.6, 9.4, 9.9], "range": [1.2, 1.0, 0.8], "range_without_RPBE": [1.0, 0.8, 0.6]}}, "backward": {"rev-vdW-DF2_zero_point_change_to_the_top_eV": 0.0, "rev-vdW-DF2_prefactor_over_the_top_at_300_°C_per_s": "1.8e+12", "log10_rate_constant_per_s": {"rev-vdW-DF2": [12.1, 12.2, 12.2], "r²SCAN+rVV10": [12.0, 12.1, 12.1], "optB88-vdW": [12.2, 12.2, 12.2], "RPBE": [11.7, 11.8, 11.9], "range": [0.5, 0.4, 0.3], "range_without_RPBE": [0.2, 0.1, 0.1]}}, "from_the_gas": {"about": "Of an ideal gas that is trapped at every collision, and then either leaves or takes this step, on 15 sites a nm².", "collisions_per_site_and_s_at_10_Pa": [8100.0, 7300.0, 6800.0], "log10_chance_per_collision": {"rev-vdW-DF2": [0.0, 0.0, 0.0], "r²SCAN+rVV10": [0.0, 0.0, 0.0], "optB88-vdW": [0.0, 0.0, 0.0], "RPBE": [0.0, 0.0, 0.0], "range": [0.0, 0.0, 0.0], "range_without_RPBE": [0.0, 0.0, 0.0]}}}, "in_rev-vdW-DF2": {"apart": {"AlClF2*": "Al to 4 Al and 1 Ti; F to 1 Al (×2)", "AlF2*": "Al to 4 Al and 1 Ti; F to 1 Al", "Cl*": "Cl to 2 Al"}, "along_the_path": {"before": {"eV_against_the_top_on_the_structures_mesh": -0.3, "parting_Al1–Cl2_Å": 2.33, "bonded": "Al to 4 Al and 1 Ti; Cl to 1 Al; F to 1 Al"}, "top": {"eV_against_the_top_on_the_structures_mesh": 0.0, "parting_Al1–Cl2_Å": 3.02, "bonded": "Al to 4 Al and 1 Ti; Cl to 2 Al; F to 1 Al"}, "after": {"eV_against_the_top_on_the_structures_mesh": -0.03, "parting_Al1–Cl2_Å": 3.47, "bonded": "Al to 4 Al and 1 Ti; Cl to 2 Al; F to 1 Al"}}, "at_the_top": {"bonds_to_the_slab_Å": {"Al1–Ti(s)": [2.65], "Al1–Al(s)": [2.77, 2.9, 2.95, 3.1], "Cl2–Al(s)": [2.32, 2.74], "F3–Al(s)": [1.91]}, "own_bonds_Å": {"Al1–F3": 1.84, "Al1–F4": 1.67}, "bader_charge_e": -1.41, "bader_charges_e": {"Al1": 1.27, "Cl2": -0.83, "F3": -0.96, "F4": -0.88}, "work_function_eV": {"clean": 4.3, "with_it": 4.88}, "d_band_centre_of_the_bonded_atoms_when_clean_eV": 1.23, "largest_move_of_a_slab_atom_Å": 0.14, "wavenumbers_cm-1": "81i 64 84 93 119 152 188 212 239 330 481 785", "structure_Å": "Al1 0.00 0.00 1.38; Cl2 -2.18 1.96 2.11; F3 -1.10 -1.39 1.86; F4 0.78 0.42 2.79; Ti(s) 0.19 0.11 -1.26; Al(s) -1.27 -2.11 0.10; Al(s) 1.57 2.27 -0.03; Al(s) 1.55 -2.04 -0.07; Al(s) -1.18 2.28 0.03; Al(s) -3.92 2.24 0.02"}}, "notes": ["No barrier was sought between the gas and its adsorbed state."], "run_times": ["a search for a fragment's poses with the learned potential PET-MAD (88 atoms): 368 s on 16 vCPUs (AMD EPYC).", "a search for a step's saddles with the learned potential PET-MAD (88 atoms): 490 s on 16 vCPUs (AMD EPYC).", "rev-vdW-DF2 search for a saddle and its ends in our DFT code, with the learned potential PET-MAD choosing the steps (88 atoms): 1,220 s on 16 vCPUs (Intel Xeon).", "rev-vdW-DF2 relaxation of a slab in our DFT code (84 atoms): 22 s on 16 vCPUs (AMD EPYC).", "rev-vdW-DF2 single point on a slab in our DFT code, with a search for lower electronic states, 3 runs (84 to 88 atoms): 16 to 294 s each on 16 vCPUs (AMD EPYC, Intel Xeon).", "r²SCAN+rVV10 single point on a slab in our DFT code, with a search for lower electronic states, 2 runs (84 to 88 atoms): 87 to 350 s each on 16 vCPUs (AMD EPYC, Intel Xeon).", "optB88-vdW single point on a slab in our DFT code, with a search for lower electronic states, 2 runs (84 to 88 atoms): 23 to 124 s each on 16 vCPUs (AMD EPYC, Intel Xeon).", "RPBE single point on a slab in our DFT code, with a search for lower electronic states, 2 runs (84 to 88 atoms): 21 to 146 s each on 16 vCPUs (AMD EPYC, Intel Xeon).", "searches for saddles and their ends with a learned potential, and not DFT (88 atoms): 26 s on one shared H100.", "rev-vdW-DF2 force constants of an adsorbate by finite differences in our DFT code (88 atoms): 230 s on 16 vCPUs (AMD EPYC)."]}